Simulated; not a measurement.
{"material": "amorphous LuTaO₄ on Ge", "family": "amorphous insulators on silicon, germanium and other cubic channels", "design": {"channel": "Ge", "host": "Lu", "guest": "Ta", "share": 0.5, "nitrogen": 0}, "what": "one periodic stack of amorphous LuTaO₄ and Ge(001), with two interfaces", "formula": "Lu20Ta20Ge88O96", "method": "A stack is periodic, with two abrupt interfaces on Ge(001), and has no native oxide, interlayer, hydrogen or fixed charge. The insulator has just enough extra anions to take the electrons of the faces' cut bonds. The insulator was melted and quenched between the faces by the learned potential PET-MAD, with every mass set to 25 u, under restraints that keep the channel whole, its back bonds free of anions, the anions apart and the film unpolarised. Then r²SCAN relaxed it for up to about eight steps at one k-point, with the channel's inner planes held, and lined up the two sides by the potentials at their atoms. The insulator's edges are medians over 6 cells of the glass alone, which PET-MAD quenched and r²SCAN relaxed. They are from PBE0 with 1/ε∞ of exact exchange, in one snapshot of PET-MAD's zero-point and 300 K vibrations. The channel's edges are HSE06's at r²SCAN's lattice, with the valence edge raised as spin–orbit coupling raises r²SCAN's. The code is our DFT code, but for the channel's lattice and spin–orbit shift and the glass's ε∞, which are VASP's.", "check_against_measurements": {"summary": "This method failed its check, against internal photoemission from one group on 12 channels and photoemission from seven groups on silicon. Between channels, a change in the insulator's conduction edge over the channel's valence edge was 0.68 eV off (root mean square), where 0.5 was allowed and predicting no change gives 0.70. A change of insulator was 0.69 eV off for electrons, against 0.64, and 0.87 for holes, against 0.92. Without silica, both were about twice as far off as predicting no change. Against internal photoemission, the conduction edges of insulators other than silica lay 0.5 eV too low on silicon, on average, and 0.5 eV too high on germanium. Barriers for holes were 0.7 eV too high on average, and Al₂O₃'s and HfO₂'s on silicon 0.9 to 2.3 eV too high. Nine of the alloy channels weren't compared, SiGe among them. The channel's gap, which the barrier for electrons subtracts, is unchecked, as are the density, the permittivity and the bonds.", "properties": {}}, "caveats": ["The potential feels no long-range field, and it sets where the ions near the interface end up, and so the interface's dipole. Melting eight pairs again in r²SCAN moved their mean barriers by up to 0.7 eV, and the standard errors leave that out.", "A stack has a gap if r²SCAN gives it over 0.3 eV at its one k-point. The others are averaged in, and the mean is unsound if they are the majority.", "By our own rule, a cell is partly crystallised if its cations' strongest Bragg peak is over half a perfect crystal's. Glassy ones have 0.15 to 0.4 of it, and some lie between.", "The hybrid's gaps of these glasses can miss those of real films by about 2 eV either way. Silica's is 9.9 eV against a measured 8.9 (Afanas'ev and Stesmans, 2000)."], "this_stack": {"electron_barrier_ev": 2.591, "hole_barrier_ev": 2.76, "r2scan_gap_at_one_k_point_ev": 0.932}, "mean_of_all_stacks": {"electron_barrier_ev": 2.409, "hole_barrier_ev": 2.942, "percent_with_a_gap": 100.0}, "partly_crystallised": false, "strongest_bragg_peak_of_the_cations": 0.258, "mean_atom_of_the_channel_faces": {"bonds_to_insulator_anions": 2.062, "bonds_to_insulator_cations": 0.0, "bonds_along_the_face": 0.0, "share_with_under_four_bonds": 0.0}, "largest_force_left_ev_angstrom": 0.077, "quench_ps": 14.4, "structure_from_learned_potential": {"lattice_angstrom": [[11.361, 0.0, 0.0], [0.0, 11.361, 0.0], [0.0, 0.0, 30.75]], "sites_fractional": [["Ge", 0.0152, 0.0037, 0.457], ["Ge", 0.2151, 0.2207, 0.4642], ["Ge", 0.9819, 0.4724, 0.4619], ["Ge", 0.2525, 0.7729, 0.4593], ["Ge", 0.4696, 0.9752, 0.4635], ["Ge", 0.7553, 0.274, 0.4648], ["Ge", 0.5242, 0.511, 0.4669], ["Ge", 0.7278, 0.7521, 0.4552], ["Ge", 0.1181, 0.3651, 0.4156], ["Ge", 0.3697, 0.1246, 0.4192], ["Ge", 0.1275, 0.8784, 0.4088], ["Ge", 0.3666, 0.6162, 0.4218], ["Ge", 0.6252, 0.3766, 0.4147], ["Ge", 0.8636, 0.1226, 0.4204], ["Ge", 0.6086, 0.8824, 0.4116], ["Ge", 0.8784, 0.6272, 0.4183], ["Ge", 0.9915, 0.2419, 0.3704], ["Ge", 0.2544, 0.0057, 0.3679], ["Ge", 0.9986, 0.7483, 0.3693], ["Ge", 0.2461, 0.4955, 0.3721], ["Ge", 0.496, 0.2491, 0.3718], ["Ge", 0.7464, 0.0014, 0.3702], ["Ge", 0.4908, 0.741, 0.3705], ["Ge", 0.7524, 0.5038, 0.3701], ["Ge", 0.125, 0.125, 0.3233], ["Ge", 0.375, 0.375, 0.3233], ["Ge", 0.125, 0.625, 0.3233], ["Ge", 0.375, 0.875, 0.3233], ["Ge", 0.625, 0.125, 0.3233], ["Ge", 0.875, 0.375, 0.3233], ["Ge", 0.625, 0.625, 0.3233], ["Ge", 0.875, 0.875, 0.3233], ["Ge", 0.0, 0.0, 0.2771], ["Ge", 0.25, 0.25, 0.2771], ["Ge", 0.0, 0.5, 0.2771], ["Ge", 0.25, 0.75, 0.2771], ["Ge", 0.5, 0.0, 0.2771], ["Ge", 0.75, 0.25, 0.2771], ["Ge", 0.5, 0.5, 0.2771], ["Ge", 0.75, 0.75, 0.2771], ["Ge", 0.125, 0.375, 0.2309], ["Ge", 0.375, 0.125, 0.2309], ["Ge", 0.125, 0.875, 0.2309], ["Ge", 0.375, 0.625, 0.2309], ["Ge", 0.625, 0.375, 0.2309], ["Ge", 0.875, 0.125, 0.2309], ["Ge", 0.625, 0.875, 0.2309], ["Ge", 0.875, 0.625, 0.2309], ["Ge", 0.0, 0.25, 0.1847], ["Ge", 0.25, 0.0, 0.1847], ["Ge", 0.0, 0.75, 0.1847], ["Ge", 0.25, 0.5, 0.1847], ["Ge", 0.5, 0.25, 0.1847], ["Ge", 0.75, 0.0, 0.1847], ["Ge", 0.5, 0.75, 0.1847], ["Ge", 0.75, 0.5, 0.1847], ["Ge", 0.125, 0.125, 0.1385], ["Ge", 0.375, 0.375, 0.1385], ["Ge", 0.125, 0.625, 0.1385], ["Ge", 0.375, 0.875, 0.1385], ["Ge", 0.625, 0.125, 0.1385], ["Ge", 0.875, 0.375, 0.1385], ["Ge", 0.625, 0.625, 0.1385], ["Ge", 0.875, 0.875, 0.1385], ["Ge", 0.9973, 0.0055, 0.0927], ["Ge", 0.2438, 0.2532, 0.0902], ["Ge", 0.0024, 0.4983, 0.0913], ["Ge", 0.2551, 0.7501, 0.0908], ["Ge", 0.5009, 0.9968, 0.0911], ["Ge", 0.75, 0.2507, 0.0926], ["Ge", 0.4969, 0.505, 0.0926], ["Ge", 0.7475, 0.7547, 0.0912], ["Ge", 0.1256, 0.3833, 0.0397], ["Ge", 0.3734, 0.1238, 0.0482], ["Ge", 0.1267, 0.8825, 0.0497], ["Ge", 0.3831, 0.6271, 0.0415], ["Ge", 0.6261, 0.3815, 0.0497], ["Ge", 0.8804, 0.137, 0.0453], ["Ge", 0.6196, 0.8699, 0.0416], ["Ge", 0.8825, 0.6334, 0.0483], ["Ge", 0.9659, 0.2888, 0.9924], ["Ge", 0.2508, 0.9985, 0.0022], ["Ge", 0.036, 0.7324, 0.0046], ["Ge", 0.2592, 0.5076, 0.993], ["Ge", 0.477, 0.2771, 0.0077], ["Ge", 0.7615, 0.9987, 0.0049], ["Ge", 0.5367, 0.7116, 0.99], ["Ge", 0.7512, 0.5109, 0.0064], ["O", 0.1171, 0.3961, 0.79], ["O", 0.9871, 0.9124, 0.5025], ["O", 0.5209, 0.2508, 0.9528], ["O", 0.5084, 0.7353, 0.9338], ["Ta", 0.2103, 0.885, 0.831], ["Lu", 0.6627, 0.6765, 0.8909], ["Lu", 0.3774, 0.8719, 0.9172], ["Ta", 0.5739, 0.9057, 0.6251], ["O", 0.3453, 0.0482, 0.6977], ["O", 0.5715, 0.2709, 0.5942], ["O", 0.9776, 0.6121, 0.7906], ["Ta", 0.8651, 0.4087, 0.9068], ["O", 0.7173, 0.655, 0.6674], ["O", 0.8979, 0.963, 0.6827], ["O", 0.2409, 0.7775, 0.8804], ["O", 0.1547, 0.7327, 0.5021], ["Ta", 0.0068, 0.8458, 0.7061], ["Lu", 0.3756, 0.3479, 0.9135], ["O", 0.2962, 0.1845, 0.6096], ["O", 0.796, 0.5529, 0.9084], ["O", 0.0191, 0.7721, 0.949], ["O", 0.8219, 0.2243, 0.7065], ["O", 0.8867, 0.7978, 0.7474], ["O", 0.9595, 0.661, 0.5588], ["O", 0.091, 0.7963, 0.8027], ["Ta", 0.1767, 0.2159, 0.5742], ["O", 0.2989, 0.0006, 0.8696], ["O", 0.7226, 0.046, 0.7393], ["O", 0.8525, 0.4091, 0.9768], ["O", 0.3254, 0.741, 0.7996], ["Lu", 0.1064, 0.1246, 0.9024], ["O", 0.7161, 0.5883, 0.5742], ["O", 0.6149, 0.1569, 0.6837], ["O", 0.9604, 0.5307, 0.6327], ["O", 0.7463, 0.8381, 0.8986], ["O", 0.0353, 0.4725, 0.9043], ["O", 0.3335, 0.4793, 0.7738], ["O", 0.1098, 0.1123, 0.4796], ["O", 0.4943, 0.9502, 0.821], ["O", 0.5073, 0.0448, 0.6055], ["O", 0.1626, 0.4816, 0.7127], ["O", 0.1459, 0.9448, 0.7006], ["Lu", 0.8243, 0.506, 0.7892], ["O", 0.6137, 0.3675, 0.7152], ["O", 0.2133, 0.2959, 0.88], ["O", 0.6596, 0.8281, 0.7887], ["O", 0.1251, 0.7254, 0.7226], ["Ta", 0.4927, 0.8015, 0.7956], ["O", 0.8205, 0.1611, 0.7963], ["O", 0.6572, 0.9104, 0.6773], ["O", 0.6539, 0.6046, 0.9747], ["O", 0.2776, 0.6948, 0.6594], ["O", 0.8569, 0.389, 0.4771], ["Ta", 0.0229, 0.4941, 0.5739], ["O", 0.3261, 0.8768, 0.9806], ["O", 0.6768, 0.1085, 0.8668], ["O", 0.8568, 0.459, 0.7148], ["Lu", 0.6967, 0.7736, 0.7245], ["O", 0.0543, 0.4849, 0.5122], ["O", 0.4845, 0.7908, 0.7339], ["O", 0.1667, 0.8407, 0.5798], ["O", 0.0467, 0.0746, 0.7602], ["O", 0.9709, 0.7658, 0.8736], ["Ta", 0.8973, 0.8702, 0.9194], ["O", 0.138, 0.6235, 0.9849], ["O", 0.2926, 0.2093, 0.7715], ["O", 0.5676, 0.1729, 0.7881], ["Ta", 0.2651, 0.3601, 0.7344], ["Lu", 0.1174, 0.6064, 0.6648], ["Lu", 0.3909, 0.1097, 0.8209], ["O", 0.6847, 0.5931, 0.7483], ["Lu", 0.9013, 0.3468, 0.6516], ["O", 0.1915, 0.0823, 0.9602], ["O", 0.7134, 0.0947, 0.9632], ["O", 0.5385, 0.03, 0.5084], ["Lu", 0.3243, 0.8413, 0.6972], ["O", 0.603, 0.6534, 0.4703], ["O", 0.43, 0.8369, 0.6371], ["Ta", 0.9166, 0.7603, 0.8144], ["O", 0.1911, 0.541, 0.8479], ["O", 0.8846, 0.1623, 0.6331], ["O", 0.3573, 0.8741, 0.4815], ["O", 0.0895, 0.9959, 0.8448], ["O", 0.7865, 0.6643, 0.8291], ["O", 0.0287, 0.2145, 0.8442], ["O", 0.104, 0.3467, 0.5981], ["O", 0.5258, 0.6837, 0.8391], ["Ta", 0.2145, 0.0911, 0.7307], ["Lu", 0.8312, 0.7059, 0.6133], ["O", 0.6794, 0.2688, 0.514], ["O", 0.7081, 0.3578, 0.7894], ["Ta", 0.8973, 0.0458, 0.587], ["Lu", 0.6127, 0.3018, 0.845], ["Ta", 0.683, 0.2357, 0.7459], ["O", 0.3748, 0.3369, 0.6925], ["O", 0.3657, 0.3723, 0.9867], ["Lu", 0.3782, 0.5597, 0.8336], ["O", 0.4682, 0.2018, 0.8759], ["Lu", 0.3039, 0.7182, 0.5939], ["Lu", 0.691, 0.0091, 0.8074], ["O", 0.9197, 0.877, 0.5848], ["O", 0.2456, 0.2586, 0.5198], ["Ta", 0.5988, 0.123, 0.9195], ["O", 0.9456, 0.0184, 0.9081], ["O", 0.4837, 0.4366, 0.8664], ["O", 0.6547, 0.7987, 0.5884], ["O", 0.5148, 0.992, 0.9261], ["Ta", 0.0921, 0.3862, 0.8491], ["O", 0.162, 0.2309, 0.7053], ["O", 0.2795, 0.5191, 0.9348], ["O", 0.4588, 0.7054, 0.5537], ["Ta", 0.767, 0.0744, 0.6786], ["Lu", 0.1583, 0.5997, 0.7747], ["Ta", 0.0453, 0.8018, 0.5442], ["O", 0.888, 0.3894, 0.5748], ["Lu", 0.628, 0.122, 0.5565], ["Ta", 0.6138, 0.6778, 0.5396], ["O", 0.8217, 0.0944, 0.5394], ["Lu", 0.1302, 0.6357, 0.9103], ["O", 0.7309, 0.7845, 0.5113], ["O", 0.9104, 0.4067, 0.8447], ["O", 0.8744, 0.9368, 0.8178], ["Ta", 0.7083, 0.499, 0.6957], ["O", 0.7323, 0.4168, 0.6407], ["O", 0.7321, 0.0228, 0.6136], ["O", 0.1665, 0.5778, 0.5935], ["Lu", 0.463, 0.2086, 0.647], ["O", 0.7286, 0.3178, 0.8991], ["O", 0.5621, 0.5021, 0.5236], ["O", 0.8516, 0.8902, 0.9804], ["O", 0.274, 0.9759, 0.7816], ["O", 0.9809, 0.752, 0.658], ["O", 0.0615, 0.0962, 0.5767], ["Lu", 0.6927, 0.3978, 0.5692], ["O", 0.9774, 0.2606, 0.9361], ["Ta", 0.9632, 0.0879, 0.8103]]}, "structure_after_r2scan": {"lattice_angstrom": [[11.361, 0.0, 0.0], [0.0, 11.361, 0.0], [0.0, 0.0, 30.75]], "sites_fractional": [["Ge", 0.022, 0.0054, 0.4569], ["Ge", 0.2208, 0.2225, 0.4619], ["Ge", 0.9843, 0.4733, 0.4607], ["Ge", 0.2596, 0.7736, 0.4587], ["Ge", 0.4755, 0.9746, 0.4621], ["Ge", 0.7617, 0.2755, 0.4631], ["Ge", 0.5314, 0.5112, 0.4647], ["Ge", 0.7331, 0.7506, 0.4537], ["Ge", 0.1203, 0.3664, 0.4149], ["Ge", 0.3746, 0.1243, 0.4187], ["Ge", 0.132, 0.8785, 0.4089], ["Ge", 0.3701, 0.6153, 0.4222], ["Ge", 0.6292, 0.3752, 0.4137], ["Ge", 0.8679, 0.121, 0.4211], ["Ge", 0.6136, 0.8806, 0.4111], ["Ge", 0.8834, 0.6289, 0.4183], ["Ge", 0.993, 0.2418, 0.3701], ["Ge", 0.2564, 0.007, 0.3673], ["Ge", 0.0009, 0.7503, 0.3686], ["Ge", 0.2483, 0.497, 0.3712], ["Ge", 0.4978, 0.2499, 0.3704], ["Ge", 0.7486, 0.0028, 0.3696], ["Ge", 0.4929, 0.7408, 0.3702], ["Ge", 0.7547, 0.5055, 0.3697], ["Ge", 0.125, 0.125, 0.3233], ["Ge", 0.375, 0.375, 0.3233], ["Ge", 0.125, 0.625, 0.3233], ["Ge", 0.375, 0.875, 0.3233], ["Ge", 0.625, 0.125, 0.3233], ["Ge", 0.875, 0.375, 0.3233], ["Ge", 0.625, 0.625, 0.3233], ["Ge", 0.875, 0.875, 0.3233], ["Ge", 0.0, 0.0, 0.2771], ["Ge", 0.25, 0.25, 0.2771], ["Ge", 0.0, 0.5, 0.2771], ["Ge", 0.25, 0.75, 0.2771], ["Ge", 0.5, 0.0, 0.2771], ["Ge", 0.75, 0.25, 0.2771], ["Ge", 0.5, 0.5, 0.2771], ["Ge", 0.75, 0.75, 0.2771], ["Ge", 0.125, 0.375, 0.2309], ["Ge", 0.375, 0.125, 0.2309], ["Ge", 0.125, 0.875, 0.2309], ["Ge", 0.375, 0.625, 0.2309], ["Ge", 0.625, 0.375, 0.2309], ["Ge", 0.875, 0.125, 0.2309], ["Ge", 0.625, 0.875, 0.2309], ["Ge", 0.875, 0.625, 0.2309], ["Ge", 0.0, 0.25, 0.1847], ["Ge", 0.25, 0.0, 0.1847], ["Ge", 0.0, 0.75, 0.1847], ["Ge", 0.25, 0.5, 0.1847], ["Ge", 0.5, 0.25, 0.1847], ["Ge", 0.75, 0.0, 0.1847], ["Ge", 0.5, 0.75, 0.1847], ["Ge", 0.75, 0.5, 0.1847], ["Ge", 0.125, 0.125, 0.1385], ["Ge", 0.375, 0.375, 0.1385], ["Ge", 0.125, 0.625, 0.1385], ["Ge", 0.375, 0.875, 0.1385], ["Ge", 0.625, 0.125, 0.1385], ["Ge", 0.875, 0.375, 0.1385], ["Ge", 0.625, 0.625, 0.1385], ["Ge", 0.875, 0.875, 0.1385], ["Ge", 0.9986, 0.0034, 0.0931], ["Ge", 0.2455, 0.2499, 0.0902], ["Ge", 0.0044, 0.496, 0.0918], ["Ge", 0.2562, 0.7492, 0.0911], ["Ge", 0.5021, 0.9943, 0.0914], ["Ge", 0.7512, 0.2481, 0.0933], ["Ge", 0.4985, 0.5027, 0.093], ["Ge", 0.749, 0.7534, 0.0916], ["Ge", 0.1262, 0.3794, 0.0398], ["Ge", 0.3738, 0.118, 0.0476], ["Ge", 0.1264, 0.8798, 0.0496], ["Ge", 0.3827, 0.6231, 0.0419], ["Ge", 0.6259, 0.376, 0.0501], ["Ge", 0.8794, 0.1329, 0.0456], ["Ge", 0.6216, 0.8682, 0.0415], ["Ge", 0.8833, 0.6302, 0.0491], ["Ge", 0.9653, 0.2847, 0.9943], ["Ge", 0.2476, 0.9962, 0.0017], ["Ge", 0.0366, 0.7269, 0.0058], ["Ge", 0.2602, 0.502, 0.9943], ["Ge", 0.4774, 0.2718, 0.0084], ["Ge", 0.7628, 0.9951, 0.0049], ["Ge", 0.5398, 0.7059, 0.9923], ["Ge", 0.7529, 0.5049, 0.0087], ["O", 0.1145, 0.3905, 0.7905], ["O", 0.9963, 0.915, 0.503], ["O", 0.5205, 0.2453, 0.9535], ["O", 0.5103, 0.7264, 0.9361], ["Ta", 0.2117, 0.8776, 0.831], ["Lu", 0.6641, 0.6652, 0.8918], ["Lu", 0.3817, 0.8607, 0.9161], ["Ta", 0.5834, 0.9031, 0.6231], ["O", 0.3457, 0.0431, 0.6972], ["O", 0.5825, 0.2696, 0.5927], ["O", 0.9793, 0.6042, 0.7931], ["Ta", 0.8646, 0.3976, 0.9075], ["O", 0.7249, 0.6509, 0.6665], ["O", 0.8988, 0.9579, 0.6856], ["O", 0.2407, 0.768, 0.8803], ["O", 0.1632, 0.7325, 0.5019], ["Ta", 0.0088, 0.8365, 0.7073], ["Lu", 0.3749, 0.3411, 0.914], ["O", 0.3061, 0.1817, 0.607], ["O", 0.794, 0.5409, 0.9113], ["O", 0.0164, 0.762, 0.9501], ["O", 0.8252, 0.2198, 0.7067], ["O", 0.8867, 0.7884, 0.7482], ["O", 0.9689, 0.6589, 0.5586], ["O", 0.0888, 0.7927, 0.8034], ["Ta", 0.1879, 0.2123, 0.5709], ["O", 0.3055, 0.9889, 0.8694], ["O", 0.7216, 0.0433, 0.739], ["O", 0.8526, 0.4029, 0.9788], ["O", 0.3285, 0.7373, 0.7997], ["Lu", 0.1022, 0.1201, 0.9035], ["O", 0.7247, 0.5851, 0.572], ["O", 0.619, 0.1528, 0.6831], ["O", 0.9689, 0.5262, 0.6316], ["O", 0.7452, 0.8276, 0.9017], ["O", 0.0343, 0.4655, 0.9048], ["O", 0.3356, 0.4694, 0.7749], ["O", 0.1153, 0.1157, 0.4789], ["O", 0.4977, 0.9439, 0.8193], ["O", 0.5161, 0.0425, 0.6039], ["O", 0.1689, 0.4754, 0.7123], ["O", 0.1493, 0.9338, 0.7032], ["Lu", 0.8261, 0.4984, 0.7888], ["O", 0.6192, 0.3636, 0.7138], ["O", 0.2117, 0.2887, 0.8811], ["O", 0.6646, 0.819, 0.789], ["O", 0.1157, 0.7104, 0.7242], ["Ta", 0.4977, 0.794, 0.7958], ["O", 0.822, 0.1528, 0.7971], ["O", 0.6605, 0.9071, 0.6765], ["O", 0.6555, 0.5994, 0.9776], ["O", 0.276, 0.7015, 0.6594], ["O", 0.8567, 0.3948, 0.4765], ["Ta", 0.0332, 0.4904, 0.5727], ["O", 0.3152, 0.8745, 0.977], ["O", 0.6716, 0.0987, 0.8665], ["O", 0.8627, 0.4547, 0.7143], ["Lu", 0.699, 0.7685, 0.7236], ["O", 0.0589, 0.4848, 0.5107], ["O", 0.4908, 0.7841, 0.7337], ["O", 0.173, 0.8399, 0.5798], ["O", 0.0491, 0.0704, 0.7612], ["O", 0.9694, 0.7585, 0.8747], ["Ta", 0.897, 0.8626, 0.9206], ["O", 0.1384, 0.6177, 0.9865], ["O", 0.2956, 0.2035, 0.7712], ["O", 0.5665, 0.168, 0.7877], ["Ta", 0.2702, 0.3524, 0.7336], ["Lu", 0.122, 0.6029, 0.6649], ["Lu", 0.3929, 0.1025, 0.8207], ["O", 0.6891, 0.5866, 0.7475], ["Lu", 0.9089, 0.3427, 0.6516], ["O", 0.1823, 0.0883, 0.9636], ["O", 0.7145, 0.0894, 0.9628], ["O", 0.547, 0.0263, 0.5071], ["Lu", 0.337, 0.844, 0.6961], ["O", 0.6073, 0.6541, 0.4687], ["O", 0.44, 0.833, 0.6361], ["Ta", 0.9158, 0.7525, 0.8153], ["O", 0.1927, 0.533, 0.8489], ["O", 0.8934, 0.1567, 0.6336], ["O", 0.3635, 0.8746, 0.4811], ["O", 0.0933, 0.9917, 0.8463], ["O", 0.7862, 0.6541, 0.8308], ["O", 0.0253, 0.2094, 0.8458], ["O", 0.1184, 0.3452, 0.5943], ["O", 0.5258, 0.6796, 0.8412], ["Ta", 0.2151, 0.0843, 0.7311], ["Lu", 0.8384, 0.7025, 0.6118], ["O", 0.6861, 0.2672, 0.5123], ["O", 0.7096, 0.3501, 0.7891], ["Ta", 0.9067, 0.0439, 0.5858], ["Lu", 0.6124, 0.2944, 0.8446], ["Ta", 0.6832, 0.2283, 0.7449], ["O", 0.3799, 0.3305, 0.6918], ["O", 0.3637, 0.3647, 0.9879], ["Lu", 0.3788, 0.554, 0.8341], ["O", 0.4669, 0.1958, 0.8764], ["Lu", 0.3098, 0.717, 0.5935], ["Lu", 0.6935, 0.0026, 0.8067], ["O", 0.9263, 0.8753, 0.5842], ["O", 0.2571, 0.2592, 0.5169], ["Ta", 0.5968, 0.1161, 0.9198], ["O", 0.9438, 0.0116, 0.9089], ["O", 0.4843, 0.4314, 0.8675], ["O", 0.6644, 0.7945, 0.5873], ["O", 0.512, 0.987, 0.9301], ["Ta", 0.0913, 0.3798, 0.8497], ["O", 0.1638, 0.2259, 0.7061], ["O", 0.2789, 0.5123, 0.9362], ["O", 0.4668, 0.7031, 0.5533], ["Ta", 0.7735, 0.0704, 0.6779], ["Lu", 0.1582, 0.5881, 0.7748], ["Ta", 0.0531, 0.8005, 0.5436], ["O", 0.8991, 0.384, 0.5742], ["Lu", 0.6375, 0.1194, 0.5545], ["Ta", 0.6204, 0.6744, 0.5379], ["O", 0.8296, 0.0935, 0.5385], ["Lu", 0.1302, 0.6283, 0.9112], ["O", 0.7383, 0.7813, 0.5099], ["O", 0.9082, 0.4002, 0.8456], ["O", 0.8754, 0.9294, 0.8188], ["Ta", 0.7147, 0.4946, 0.6946], ["O", 0.7413, 0.4128, 0.6396], ["O", 0.7403, 0.0197, 0.6133], ["O", 0.1763, 0.5747, 0.5928], ["Lu", 0.472, 0.2067, 0.6442], ["O", 0.7278, 0.3082, 0.8989], ["O", 0.5695, 0.5, 0.5213], ["O", 0.855, 0.8857, 0.9821], ["O", 0.2742, 0.9715, 0.7818], ["O", 0.9838, 0.7494, 0.6575], ["O", 0.0689, 0.0958, 0.5753], ["Lu", 0.7048, 0.3957, 0.5675], ["O", 0.9744, 0.2554, 0.9378], ["Ta", 0.9648, 0.0806, 0.8112]]}, "definitions": "The barrier for holes is the channel's valence edge less the insulator's, and that for electrons is the insulator's conduction edge less the channel's. By our own rule, the glass's valence edge passes over one filled level for every 20 anions, which in oxides usually puts it 0.2 to 0.7 eV under the highest, and with nitrogen can put it further. Its conduction edge passes over up to as many empty levels that are spread over fewer than ten atoms.", "run_times": ["r²SCAN and HSE06 on the channel's crystal in our DFT code (8 atoms): 44 s on 16 vCPUs (Intel Xeon).", "melt, quench and vibrations of the glass with PET-MAD, 6 runs (96 atoms): 1,146 to 2,656 s each on 4 vCPUs (AMD EPYC, Intel Xeon).", "r²SCAN relaxation of the glass in our DFT code, 6 runs (96 atoms): 163 to 670 s each on 16 vCPUs (AMD EPYC, Intel Xeon).", "levels of the glass in our DFT code, once with HSE06 and twice with dielectric-dependent PBE0, 6 runs (96 atoms): 315 to 1,113 s each on 16 vCPUs (AMD EPYC, Intel Xeon).", "melt and quench of the insulator on the channel with PET-MAD, 10 runs (224 atoms): 514 to 1,207 s each on 16 vCPUs (AMD EPYC, Intel Xeon).", "r²SCAN relaxation of the stack in our DFT code, 10 runs (224 atoms): 328 to 553 s each on 16 vCPUs (AMD EPYC, Intel Xeon)."]}